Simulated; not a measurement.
{"what": "The least recoil energy that knocks SiBr off a surface, as in sputtering and in the ion step of plasma atomic layer etching", "surface": "bare Si(100), with buckled dimers (p(2×2)), then modified (added Br: 6 in the cell, or 5.1 per nm²)", "kick": "It's given to the group SiBr, led by its Si, along the outward normal. All its atoms get the same velocity, whereas a real collision usually hits one. Of a recoil of the Si alone, only 26% would be the motion of the group as a whole, so its threshold could be quite different.", "series": "Other records change the material, its ending, the modifier, its coverage, the kicked atoms or the angle.", "method": "Born–Oppenheimer molecular dynamics in plane-wave PAW DFT, with r²SCAN in VASP, a cutoff of 400 eV and no dipole correction. It has a shifted 2×2 mesh, Gaussian smearing of 0.08 eV, whose free energy it follows, and the PAW files Br, H and Si.", "search": "The kicked atoms are given one common velocity, and the rest start still, at 0 K. Velocity Verlet moves them on VASP's forces, with no thermostat and a time step that keeps each move under about 0.1 Å. As bonds stretch, the electrons are solved again from spin-polarised starts, and a lower state is taken. A trial near the threshold then goes back to about where that state became the lower. The energy that it still gains is added to the outward motion of the kicked atoms and their ligands. A trial ends once the leading atom has turned back, or has come clear, with whatever it carries, by 2.5 Å more than the covalent radii's sum and at least 4 Å, or by 0.8 Å less once it's over the whole slab and pulled by under 0.2 eV/Å. One that does neither in 1.6 ps or 700 steps, or that nears the slab's next image, counts as not leaving. One that is clear counts as leaving if it has energy to spare. That is its kinetic energy along the normal, less the binding that remains and the numerical drift of the total energy, of which a hot molecule, or one with atoms that weren't kicked, is charged only its rise's share. The binding comes from the slab and the fragment calculated apart, each neutral and as it stands. Kicks are tried until one that takes it off and one that doesn't lie within 6%. That assumes that a stronger kick never does less, which can fail where the atom runs into others or can take them with it. Where that seemed likely, a weaker kick was tried too.", "limits": "This is one site and one direction, and counts only the first flight. What leaves is taken to be neutral, and the electrons stay in their lowest state that was found. Their total spin is free to change, which a real flight may be too quick for, and would then cost more. There are no vibrations, which would spread the threshold, and no spin–orbit coupling, which would lower it for a heavy open-shell atom. It isn't the ion energy at which sputtering begins, since an ion passes on only part of its energy, and that has to be turned outwards.", "check_against_measurements": "Three thresholds in r²SCAN were checked against electron-beam damage. A threshold's largest part is the energy to free an atom, which was checked by 24 elements' cohesive energies, without zero-point or spin–orbit terms. In r²SCAN those are a mean of 0.36 eV (6%) off, and the differences between elements 0.51 eV (25%), of which 94% have the right sign. The three thresholds meet the marks that were set beforehand, but those differences miss theirs, of 20%, so a comparison between elemental solids is rough. Si's own cohesive energy is 4.67 eV, 0.2% over its sublimation enthalpy at 298 K (CODATA, 1989). Its bonds to other elements weren't checked.", "slab": "Br₆H₁₆Si₅₆, over 118 Å². The slab was cut from the bulk crystal, with 7 atomic layers and an H-capped back. The lowest 2 layers and their H are held. Of the surface before its modification: The p(2×2) buckling stands in for the real face's closely related c(4×2). The modified layer is the lowest, in r²SCAN+rVV10 in our DFT code, of those that learned potentials proposed after 4,665 trial structures. A plasma leaves a layer that is less ordered, and often thicker. Its lattice is r²SCAN+rVV10's, from our DFT code. Its free atoms were relaxed in r²SCAN in VASP, to a largest force of 0.04 eV/Å.", "threshold_in_r²SCAN": {"eV": 16.7, "between_eV": [16.28, 17.2], "found": "as the middle of those two kicks, to within 2.7%", "the_Si_leaves_just_above_it_as": "SiBr", "ratio_to_the_frozen_removal_energy": 2.74}, "doubts": ["Some of these results are doubtful; see the notes after them."], "the_kicked_atoms": {"about": "In r²SCAN, before the kick. Bonds are judged by distance, up to 1.25 times the covalent radii's sum, but none is counted between a compound's cations, and only one for an H on a non-metal. Bader's charges scatter by about 0.1 e between like atoms, and divide a bond between the host's own atoms unreliably.", "kicked_mass_Da": 108.0, "depth_of_the_Si_under_the_highest_atom_Å": 2.1, "bonds_to_the_rest_Å": {"Si–Si": [2.35, 2.36, 2.41]}, "bonds_within_the_group_Å": {"Si–Br": [2.23]}, "Bader_charges_e": {"the_kicked_Si": 0.66, "the_whole_group": 0.01, "mean_of_the_atoms_that_hold_it": {"Si": 0.18}}, "the_slab's_gap_on_these_k_points_eV": 1.06}, "frozen_removal_energy": {"about": "The energy to take the kicked atoms far away with every atom frozen, theirs and the slab's, as single points on the r²SCAN structure. The slab and the free atoms are each neutral, and each the lowest that a few starting spins led to. The other methods start from r²SCAN's electronic states, and only rVV10 has long-range dispersion. Nothing relaxes, so it's more than a desorption energy.", "eV": {"r²SCAN": 6.1, "r²SCAN+rVV10": 6.38, "PBEsol": 6.0, "RPBE": 5.16, "HSE06": 6.16}, "the_methods": "agree that it costs energy", "spread_eV": 1.21, "spread_%_of_r²SCAN's": 19.9, "moments_in_r²SCAN_μB": {"free SiBr": 1, "the slab that is left": 1.0}}, "trials_in_r²SCAN": [{"kick_eV": 8.84, "outcome": "the Si turned back", "kicked_atoms_that_tore_off_the_Si": ["Br"], "others_that_flew_clear_and_were_taken_out": ["Br, with 2.88 eV along the normal"], "after_fs": 98, "steps_calculated": 36, "highest_rise_of_the_group's_centre_Å": 2.31, "gained_by_changes_of_spin_state_eV": 0.03, "drift_of_the_total_energy_%_of_the_kick": 0.4}, {"kick_eV": 11.05, "outcome": "the Si turned back", "kicked_atoms_that_tore_off_the_Si": ["Br"], "others_that_flew_clear_and_were_taken_out": ["Br, with 4.51 eV along the normal"], "after_fs": 83, "steps_calculated": 44, "highest_rise_of_the_group's_centre_Å": 2.6, "gained_by_changes_of_spin_state_eV": 0.02, "drift_of_the_total_energy_%_of_the_kick": 0.3}, {"kick_eV": 13.81, "outcome": "the Si turned back", "kicked_atoms_that_tore_off_the_Si": ["Br"], "others_that_flew_clear_and_were_taken_out": ["Br, with 5.87 eV along the normal"], "after_fs": 88, "steps_calculated": 55, "highest_rise_of_the_group's_centre_Å": 3.16, "gained_by_changes_of_spin_state_eV": 0.03, "drift_of_the_total_energy_%_of_the_kick": 0.3}, {"kick_eV": 15.41, "outcome": "the Si turned back", "kicked_atoms_that_tore_off_the_Si": ["Br"], "others_that_flew_clear_and_were_taken_out": ["Br, with 5.88 eV along the normal"], "after_fs": 106, "steps_calculated": 53, "highest_rise_of_the_group's_centre_Å": 3.7, "gained_by_changes_of_spin_state_eV": 0.02, "drift_of_the_total_energy_%_of_the_kick": 0.4}, {"kick_eV": 16.28, "outcome": "the Si turned back", "kicked_atoms_that_tore_off_the_Si": ["Br"], "others_that_flew_clear_and_were_taken_out": ["Br, with 5.42 eV along the normal"], "after_fs": 163, "steps_calculated": 73, "highest_rise_of_the_group's_centre_Å": 4.24, "gained_by_changes_of_spin_state_eV": 0.04, "drift_of_the_total_energy_%_of_the_kick": 0.4}, {"kick_eV": 17.2, "outcome": "SiBr leaves", "after_fs": 110, "steps_calculated": 68, "highest_rise_of_the_group's_centre_Å": 4.8, "kinetic_energy_along_the_normal_eV": 8.33, "binding_that_remains_eV": 0.15, "spare_eV": 8.1, "gained_by_changes_of_spin_state_eV": 0.04, "drift_of_the_total_energy_%_of_the_kick": 0.6}, {"kick_eV": 21.41, "outcome": "SiBr leaves", "after_fs": 86, "steps_calculated": 60, "highest_rise_of_the_group's_centre_Å": 4.56, "kinetic_energy_along_the_normal_eV": 13.56, "binding_that_remains_eV": 0.17, "spare_eV": 13.33, "gained_by_changes_of_spin_state_eV": 0.09, "drift_of_the_total_energy_%_of_the_kick": 0.4}], "the_slowest_flight_that_left": {"about": "In r²SCAN, after the kick of 17.2 eV. The rise, the kinetic energy and the pull are along the normal, for the centre of mass of the kicked atoms with any ligands that hung on them, less any that have broken away. Their moment is that within the PAW spheres, which hold only part of it.", "columns": ["fs", "rise_Å", "kinetic_energy_eV", "the_cell's_potential_energy_eV", "pull_back_eV_per_Å", "moment_μB"], "rows": [[9.43, 0.52, 16.24, 0.92, 3.37, 0.0], [19.32, 1.03, 14.13, 2.71, 4.55, 0.0], [29.53, 1.53, 11.96, 4.4, 3.79, 0.0], [40.14, 2.0, 10.87, 5.36, 1.93, 0.26], [53.14, 2.56, 9.93, 6.37, 1.58, 0.18], [64.96, 3.05, 9.22, 7.27, 1.29, 0.2], [77.57, 3.56, 8.71, 8.02, 0.72, 0.23], [90.94, 4.08, 8.46, 8.32, 0.32, 0.27], [102.69, 4.53, 8.36, 8.1, 0.13, 0.3]], "hardest_pull_eV_per_Å": 4.58, "at_a_rise_of_Å": 1.2, "as_SiBr_comes_clear": {"angle_from_the_normal_deg": 4, "kinetic_energy_of_its_sideways_motion_eV": 0.04, "kinetic_energy_of_its_rotation_and_vibration_eV": 0.66, "kinetic_energy_of_the_slab_eV": 0.51, "largest_move_of_an_atom_of_the_slab_Å": 0.56}}, "tests_of_the_method": {"The frozen removal energy in r²SCAN on a Γ-centred 3×3 mesh": {"eV": 6.1, "difference_eV": 0.0, "difference_%": 0.0}}, "structure": {"about": "In Å, with atoms counted from 0.", "cell": [[10.872, 0.0, 0.0], [0.0, 10.872, 0.0], [0.0, 0.0, 25.0]], "symbols": ["Si", "Si", "Si", "Si", "Si", "Si", "Si", "Si", "Si", "Si", "Si", "Si", "Si", "Si", "Si", "Si", "H", "H", "H", "H", "H", "H", "H", "H", "H", "H", "H", "H", "H", "H", "H", "H", "Si", "Si", "Si", "Si", "Si", "Si", "Si", "Si", "Si", "Si", "Si", "Si", "Si", "Si", "Si", "Si", "Si", "Si", "Si", "Si", "Si", "Si", "Si", "Si", "Si", "Si", "Si", "Si", "Si", "Si", "Si", "Si", "Si", "Si", "Si", "Si", "Si", "Si", "Si", "Si", "Br", "Br", "Br", "Br", "Br", "Br"], "positions": [[5.436, 5.436, 2.928], [8.154, 8.154, 2.928], [5.436, 0.0, 2.928], [8.154, 2.718, 2.928], [0.0, 5.436, 2.928], [2.718, 8.154, 2.928], [0.0, 0.0, 2.928], [2.718, 2.718, 2.928], [9.513, 6.795, 4.287], [1.359, 9.513, 4.287], [9.513, 1.359, 4.287], [1.359, 4.077, 4.287], [4.077, 6.795, 4.287], [6.795, 9.513, 4.287], [4.077, 1.359, 4.287], [6.795, 4.077, 4.287], [4.622, 4.638, 2.007], [6.25, 6.233, 2.007], [7.356, 7.339, 2.007], [8.951, 8.968, 2.007], [4.644, 10.056, 2.0], [6.227, 0.815, 2.0], [7.338, 1.927, 2.0], [8.969, 3.509, 2.0], [0.791, 6.251, 2.0], [10.08, 4.62, 2.0], [3.533, 8.945, 2.0], [1.903, 7.362, 2.0], [0.814, 0.798, 2.007], [10.057, 10.074, 2.007], [1.92, 1.904, 2.007], [3.515, 3.532, 2.007], [8.178, 5.404, 5.642], [0.018, 8.135, 5.643], [8.127, 0.027, 5.646], [10.849, 2.742, 5.643], [2.7, 5.454, 5.648], [5.411, 8.176, 5.643], [2.75, 10.847, 5.642], [5.456, 2.697, 5.649], [1.356, 6.797, 7.073], [4.087, 9.517, 7.09], [1.373, 1.364, 6.905], [4.077, 4.076, 6.939], [6.79, 6.781, 6.905], [9.508, 9.517, 6.922], [6.789, 1.365, 7.09], [9.508, 4.067, 7.09], [0.002, 5.438, 8.471], [2.716, 8.152, 8.471], [-0.011, 0.033, 8.224], [2.711, 2.714, 8.254], [5.439, 5.442, 8.254], [8.121, 8.165, 8.224], [5.449, 10.868, 8.503], [8.157, 2.704, 8.503], [4.143, 6.74, 9.735], [6.925, 9.481, 9.752], [4.007, 1.425, 9.744], [6.729, 4.147, 9.744], [9.418, 6.843, 9.711], [1.311, 9.608, 9.711], [9.544, 1.229, 9.752], [1.414, 4.011, 9.735], [3.209, 4.944, 10.941], [5.937, 7.699, 10.927], [2.183, 0.532, 10.946], [4.924, 3.23, 10.949], [7.621, 5.971, 10.946], [10.104, 8.921, 10.505], [8.548, 10.477, 11.18], [0.455, 2.217, 10.927], [5.5, 2.654, 13.022], [2.613, 5.541, 13.005], [8.24, 5.55, 13.041], [10.76, 13.544, 13.032], [5.482, 8.266, 13.032], [13.476, 10.785, 13.041]], "held_atoms": [0, 1, 2, 3, 4, 5, 6, 7, 8, 9, 10, 11, 12, 13, 14, 15, 16, 17, 18, 19, 20, 21, 22, 23, 24, 25, 26, 27, 28, 29, 30, 31], "kicked_atoms": [66, 77], "direction_of_the_kick": [0, 0, 1], "moves_of_over_0.2_Å_by_the_end_of_the_trial_at_17.2_eV": {"Si 49": [-0.03, 0.11, 0.18], "Si 50": [0.15, -0.06, 0.25], "Si 51": [0.01, -0.16, 0.15], "Si 58": [-0.24, -0.3, 0.22], "Si 61": [0.34, 0.3, 0.34], "Si 62": [0.13, 0.06, 0.15], "Si 66": [0.19, -0.17, 4.2], "Si 67": [-0.12, -0.16, 0.04], "Si 69": [0.28, 0.0, 0.01], "Si 70": [0.09, -0.12, -0.22], "Si 71": [0.02, 0.02, 0.33], "Br 75": [-0.16, 0.13, 0.25], "Br 77": [-0.17, 0.22, 5.01]}}, "notes_on_the_results": {"doubts": ["A kick of 8.84 eV already tears Br off the Si, which stays. So the kick that the Si needs doesn't show how strongly it's held."]}, "run_times": ["r²SCAN relaxation in VASP (78 atoms): 181 s on 32 vCPUs (Intel Xeon).", "single point in VASP (r²SCAN), 6 runs (76 to 78 atoms): 94 to 987 s each on 32 vCPUs (AMD EPYC, Intel Xeon).", "single points of a free atom or molecule in VASP, in several spin states (r²SCAN), 3 runs (2 atoms): 49 to 68 s each on 16 vCPUs (AMD EPYC, Intel Xeon).", "a leg of a r²SCAN trajectory in VASP, 13 runs (78 atoms): 1,119 to 5,466 s each on 32 vCPUs (AMD EPYC, Intel Xeon).", "single points in VASP (r²SCAN, r²SCAN+rVV10, PBEsol, RPBE), 2 runs (76 to 78 atoms): 151 to 806 s each on 32 vCPUs (AMD EPYC, Intel Xeon).", "single points of a free atom or molecule in VASP, in several spin states (r²SCAN, r²SCAN+rVV10, PBEsol, RPBE) (2 atoms): 91 s on 16 vCPUs (Intel Xeon).", "r²SCAN single point in VASP, with Bader's charges by critic2 (78 atoms): 101 s on 32 vCPUs (AMD EPYC).", "single points in VASP (r²SCAN, HSE06), 2 runs (76 to 78 atoms): 655 to 1,780 s each on 32 vCPUs (AMD EPYC, Intel Xeon).", "single points of a free atom or molecule in VASP, in several spin states (r²SCAN, HSE06) (2 atoms): 87 s on 16 vCPUs (Intel Xeon)."]}